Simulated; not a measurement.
{"formula": "SnS2", "space_group": "R-3m", "property": "band gap under pressure", "method": {"name": "r²SCAN+rVV10, from cells of slightly less and more volume with the shape and atoms relaxed, at 0 K", "program": "dft", "known_error": "In our tests of r²SCAN on nine mostly stiff crystals without moments, the gap's dE/d ln V was on average 1.0 eV from the measured one and its dE/dP 7 meV per GPa, though a soft crystal's error per GPa can be many times that."}, "notes": ["Its molecules, chains or layers are only weakly bound to one another, so the modulus, and any slope per GPa, is rough.", "The slopes leave out spin–orbit coupling, which can change them.", "The remaining notes are on the crystal's structure and ground state.", "A crystal with this formula and space group has been made, but this one began from another, predicted structure, and needn't have the same arrangement of atoms.", "The gap in r²SCAN+rVV10 is typically 20 to 30% too narrow, by our tests."], "values": {"gap_slope_with_pressure_meV_per_GPa": -126, "gap_slope_with_log_volume_eV": 3.1, "least_direct_gap_slope_with_log_volume_eV": 1.02, "hydrostatic_bulk_modulus_GPa": 24.7}, "measured": ["Measured on SnS2 (P-3m1): bulk modulus 27.9 GPa."], "structure": {"cell": {"a": 3.661, "c": 35.928}, "sites": [["Sn", "6c", 0, 0, 0.0829], ["S", "6c", 0, 0, 0.2097], ["S", "6c", 0, 0, 0.3755]], "relaxed_in": "r²SCAN+rVV10", "starting_structure": "a calculated one from the Open Quantum Materials Database"}, "ground_state": {"method": "r²SCAN+rVV10", "program": "dft", "energy_above_hull_meV_per_atom": 0, "band_gap_eV": 1.59, "band_gap_with_spin_orbit_eV": 1.59, "magnetic_order": "none"}, "notes_on_the_results": {"notes": ["With 2% less and more volume (steps of 0.02 in ln V), and the shape and atoms relaxed, the pressure changes by +0.55 and −0.44 GPa, which is a bulk modulus of 24.7 GPa. Each 1% of volume changes a by 0.09% and c by 0.82%.", "The r²SCAN+rVV10 gap changes by −64 meV when squeezed and by +60 meV when stretched, so dE/d ln V is 3.10 eV and dE/dP is −125.5 meV per GPa.", "The least direct gap changes by −20 meV when squeezed and by +20 meV when stretched, so its dE/d ln V is 1.02 eV and its dE/dP is −41.2 meV per GPa."]}, "run_times": {"this_property": ["r²SCAN+rVV10 relaxation in a fixed cell, 5 runs (6 atoms, 338 k-points): from 4 s (1 step) to 6 s (4 steps) on 16 vCPUs (AMD EPYC), summing to 25 s.", "r²SCAN+rVV10 single point with band energies, 3 runs (6 atoms, 100 k-points, bands at 24 k-points): 6 to 7 s each on 4 vCPUs (AMD EPYC), summing to 20 s.", "Together these used 8.0 vCPU-minutes."]}}